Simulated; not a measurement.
{"formula": "Y12Co5Sn", "space_group": "Immm", "property": "orbital make-up of the electronic states", "method": {"name": "r²SCAN, with Löwdin's projections of the states", "program": "our DFT code", "known_error": "In our tests on 61 crystals, our DFT code and VASP agreed within 0.05 eV on a centre and 1 point on a share nine times in ten, but another choice of orbitals often changes a share by 10 to 60% of itself, and typically moves a centre by 0.1 eV, or by 0.3 for an early metal's d and 0.7 for a metal's p."}, "notes": ["Our DFT code projects the states on free atoms' orbitals, made orthogonal by Löwdin's method, and our own script averages over energy, so counts and shares are approximate.", "A shell's centre is the mean energy of the middle 80% of its filled states, over all its element's atoms, and its marks are the means around their 10% and 90% points. Its count includes its share of the bonds, so a formally empty shell has one too.", "Energies are from the Fermi level, and states are counted down to −12 eV, or −17 for Y 4d, Sn 5s and Sn 5p. A shell may have gaps between its marks, so its centre is a mean and needn't be a level. Weight in a distant band can pull a mark far out, and the centre too.", "Densities of states are of both spins, and are converged to about 5%, except beside narrow peaks and in dips. Those at the Fermi level are averaged over about 0.1 eV, so beside a steep edge they take in its tail.", "The rest of the states lies in shells that aren't named, such as most elements' outer s, or in no orbital, as between the atoms. Most metals' empty p shells aren't projected on, so their neighbours' counts and shares take in part of that weight.", "The d shell of Y is wide enough to take in part of the neighbours' states, so its weight in the filled states and at the Fermi level can be too high.", "These states are calculated without spin–orbit coupling, which would split Sn 5p.", "The remaining notes are on the crystal's structure and ground state.", "r²SCAN can give a metal moments that are too large, or that the real one lacks, and can choose the wrong order."], "structure": {"cell": {"a": 9.458, "b": 9.548, "c": 9.903}, "sites": [["Y", "8l", 0, 0.1966, 0.2126], ["Y", "8m", 0.304, 0, 0.3144], ["Y", "8n", 0.2892, 0.1835, 0], ["Co", "2a", 0, 0, 0], ["Co", "4g", 0, 0.3822, 0], ["Co", "4j", 0.5, 0, 0.1092], ["Sn", "2c", 0.5, 0.5, 0]], "relaxed_in": "r²SCAN", "starting_structure": "a calculated one from the Alexandria database"}, "values": {"filled_shells": {"Y 4d": {"electrons_per_atom": 2.1, "centre_eV": -1.47, "lower_mark_eV": -3.1, "upper_mark_eV": -0.3}, "Co 3d": {"electrons_per_atom": 7.9, "centre_eV": -1.85, "lower_mark_eV": -3.0, "upper_mark_eV": -0.8}, "Sn 5s": {"electrons_per_atom": 1.4, "centre_eV": -7.51, "lower_mark_eV": -7.6, "upper_mark_eV": -5.7}, "Sn 5p": {"electrons_per_atom": 3.3, "centre_eV": -2.09, "lower_mark_eV": -3.3, "upper_mark_eV": -0.8}}, "states_at_the_fermi_level_per_eV_per_atom": 0.49, "mean_states_per_eV_per_atom_in_ranges_from_the_fermi_level": {"−1.5 to 0 eV": 1.15, "−0.3 to 0 eV": 0.64, "0 to 0.3 eV": 0.66, "0 to 1.5 eV": 1.06}, "shares_at_the_fermi_level_percent": {"Y 4d": 61, "Co 3d": 20, "Sn 5p": 2, "the rest": 17}, "states_at_the_fermi_level_per_eV_per_atom_of_its_element": {"Y 4d": 0.44, "Co 3d": 0.35, "Sn 5s": 0.011, "Sn 5p": 0.18}}, "ground_state": {"method": "r²SCAN", "program": "our DFT code", "energy_above_hull_meV_per_atom": 0, "magnetic_order": "antiferromagnetic"}, "notes_on_the_results": {"notes": ["Within 1.5 eV of the Fermi level the density of states, per eV and atom and averaged over about 0.1 eV, is highest (1.62) at +1.25 eV. Within 1.5 eV of the Fermi level it is lowest (0.49) at the Fermi level."]}, "run_times": {"this_property": ["Our DFT code, r²SCAN single point with density of states (36 atoms, 4×4×4 k-mesh, 7×7×7 k-mesh for the density of states, spin-polarised): 15 min on 16 vCPUs (AMD EPYC)."]}}